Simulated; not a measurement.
{"formula": "Eu5SiO4Cl6", "space_group": "C2/c", "property": "magnetic ordering temperature, exchange couplings and magnons", "method": {"name": "r²SCAN+U (U = 5.4 eV on Eu) linear response, with a classical Monte Carlo", "program": "The DFT code and UppASD 6.0.2", "known_error": "It gave 0.5 to 2.9 times the measured one, and came within a quarter for none."}, "notes": ["The spins are turned slightly, with all the electrons free to relax, and the energy is mapped on E = −Σ J e·e over pairs of unit vectors, so a positive J favours parallel spins.", "The Curie–Weiss temperature is much rougher than an ordering temperature, and can have the wrong sign where couplings compete.", "A coupling's neighbours are the number of such pairs that an atom of its first site has, on average.", "With the same couplings, quantum spins S would have mean-field and Curie–Weiss temperatures (S + 1)/S times as large as these classical ones.", "The model leaves out the spins' dipolar energy, which matters where they order at a few kelvin.", "With a U the couplings and magnons may still be too strong. Classical spins order too low, which can hide that in the temperature.", "An element's sites are numbered as they come in the structure.", "The remaining notes are on the crystal's structure and ground state.", "r²SCAN can make the volume of a compound of divalent Eu 5% too small.", "r²SCAN puts europium's filled 4f states too high, so the real gap may be much wider than r²SCAN's.", "r²SCAN can choose the wrong magnetic order, or give one to a crystal that really has none."], "values": {"curie_temperature_K": 3.9, "mean_field_temperature_K": 6.0, "curie_weiss_temperature_K": 5.8, "model_keeps_the_order": true, "magnon_bandwidth_meV": 0.8, "spin_wave_stiffness_meV_Å2": 1.2, "exchange_stiffness_pJ_per_m": 0.05, "mean_spins_with_what_they_induce_μB": {"Eu1": 7.0, "Eu2": 7.0, "Eu3": 7.0}, "chief_couplings": [{"pair": "Eu2–Eu2", "distance_Å": 3.78, "neighbours": 1, "J_meV": 0.77}, {"pair": "Eu1–Eu2", "distance_Å": 3.93, "neighbours": 2, "J_meV": 0.41}, {"pair": "Eu1–Eu2", "distance_Å": 6.35, "neighbours": 2, "J_meV": 0.06}, {"pair": "Eu3–Eu3", "distance_Å": 4.13, "neighbours": 1, "J_meV": 0.42}, {"pair": "Eu3–Eu3", "distance_Å": 4.19, "neighbours": 1, "J_meV": 0.37}, {"pair": "Eu2–Eu3", "distance_Å": 4.54, "neighbours": 1, "J_meV": 0.05}, {"pair": "Eu2–Eu3", "distance_Å": 5.25, "neighbours": 1, "J_meV": 0.12}]}, "structure": {"cell": {"a": 8.918, "b": 13.93, "c": 11.102, "beta": 103.41}, "sites": [["Eu", "4e", 0, 0.7004, 0.25], ["Eu", "8f", 0.054, 0.1293, 0.4812], ["Eu", "8f", 0.1519, 0.4212, 0.1316], ["Si", "4e", 0, 0.9223, 0.25], ["O", "8f", 0.0818, 0.0187, 0.8744], ["O", "8f", 0.1291, 0.1484, 0.7126], ["Cl", "4c", 0.25, 0.25, 0], ["Cl", "4e", 0, 0.2546, 0.25], ["Cl", "8f", 0.1307, 0.3507, 0.5477], ["Cl", "8f", 0.176, 0.4694, 0.8601]], "relaxed_in": "r²SCAN", "starting_structure": "a measured one from the Crystallography Open Database"}, "ground_state": {"method": "r²SCAN", "program": "dft", "energy_above_hull_meV_per_atom": 0, "magnetic_order": "ferromagnetic"}, "notes_on_the_results": {"notes": ["Europium's couplings are weak, so they can be sensitive to the PAW data, to the U, and to the orbitals on which that acts, which here are orthogonalised pseudo-atomic ones.", "In this calculation it is an insulator.", "All of one atom's couplings add up to: Eu1 +1.45, Eu2 +1.80, Eu3 +1.22 meV. The model fades them out between 7 and 14 Å, and each sum is of the faded ones, though the chief couplings are given whole. Couplings that aren't listed change these sums markedly.", "In the model this order is stable against every small turn, so no spiral, canting or other order lies lower.", "The magnons are from linear spin-wave theory without anisotropy. Their stiffness is the geometric mean of three principal values that run from 0.98 to 1.4 meV Å².", "The response is on a k-mesh of 30 points, with a smearing of 0.05 eV."]}, "run_times": {"this_property": ["r²SCAN+U single point (32 atoms, 24 k-points, spin-polarised, light settings): 28 s on 16 vCPUs (AMD EPYC).", "r²SCAN+U single point with exchange couplings (32 atoms, 30 k-points, spin-polarised): 15 min on 16 vCPUs (Intel Xeon).", "UppASD, classical Heisenberg Monte Carlo temperature scan with the model's ground state and spin waves (10 spins and 862 couplings per cell, supercells of some thousands of spins): 1.7 min on 2 vCPUs (Intel Xeon).", "Together these used 4.3 vCPU-hours."]}}